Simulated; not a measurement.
{"series": "Au on Si's site in ordered SiGe, at each charge, as a scatterer of heat", "what_changes": "the charge", "about": "These values are gathered from the members' own records, and the series may have further members that aren't given here. A pair of members is compared in the methods that have both. The methods disagree on it if two put it in opposite orders, each by more than any stated margin, and it's otherwise too close to tell if one is within that margin. Signs are counted likewise. A percentage is null where the mean size is within the margin. Agreement between methods doesn't show that they're right.", "quantities": [{"quantity": "the thermal resistivity that 1e20 defects per cm³ add at 300 K, in m K/kW", "methods_and_checks": ["Each value is from VASP's force constants in that method, our T-matrix for one defect, and phono3py's Boltzmann equation, with our own sum over the three lowest branches. HSE06 and PBEsol take part of their force constants from r²SCAN, so the three aren't independent. Scattering by free carriers is left out, and for dopants that give them the measured added resistivity is typically four times r²SCAN's. For other impurities r²SCAN's is typically off by a factor of 1.6, either way. Both missed our pass mark of 1.5. Defects nearly always lower the conductivity, so the tally of signs says little here."], "members": [{"member": "a charge of +1", "note": "It's rough in r²SCAN, for a reason that its own record gives.", "r²SCAN": 39.5}, {"member": "a charge of −1", "note": "It's rough in r²SCAN and HSE06, for a reason that its own record gives.", "r²SCAN": 25.8, "HSE06": 24.5}]}, {"quantity": "the fall in the conductivity, as a mean over directions, at 300 K with 1e20 defects per cm³, in per cent", "methods_and_checks": ["Each value is from VASP's force constants in that method, our T-matrix for one defect, and phono3py's Boltzmann equation, with our own sum over the three lowest branches. HSE06 and PBEsol take part of their force constants from r²SCAN, so the three aren't independent. Scattering by free carriers is left out, and for dopants that give them the measured added resistivity is typically four times r²SCAN's. For other impurities r²SCAN's is typically off by a factor of 1.6, either way. Both missed our pass mark of 1.5. Defects nearly always lower the conductivity, so the tally of signs says little here."], "members": [{"member": "a charge of +1", "note": "It's rough in r²SCAN, for a reason that its own record gives.", "r²SCAN": 83.5}, {"member": "a charge of −1", "note": "It's rough in r²SCAN and HSE06, for a reason that its own record gives.", "r²SCAN": 76.7, "HSE06": 76.6}]}, {"quantity": "the guest's mean stiffness against being moved alone, as a change in per cent from that of the atom that it replaces", "methods_and_checks": ["Each value is from VASP's force constants in that method, our T-matrix for one defect, and phono3py's Boltzmann equation, with our own sum over the three lowest branches. HSE06 and PBEsol take part of their force constants from r²SCAN, so the three aren't independent. Scattering by free carriers is left out, and for dopants that give them the measured added resistivity is typically four times r²SCAN's. For other impurities r²SCAN's is typically off by a factor of 1.6, either way. Both missed our pass mark of 1.5."], "members": [{"member": "a charge of +1", "note": "It's rough in r²SCAN, for a reason that its own record gives.", "r²SCAN": -33.0}, {"member": "a charge of −1", "note": "It's rough in r²SCAN and HSE06, for a reason that its own record gives.", "r²SCAN": -25.0, "HSE06": -25.0}]}]}